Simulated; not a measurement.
{"formula": "Cu2ScInO4", "space_group": "P-3m1", "property": "electronic permittivity and Born charges", "method": {"name": "HSE06 perturbation theory, with the ions held, on the structure from r²SCAN", "program": "dft", "known_error": "In our tests of HSE06 on 19 crystals without moments, the electronic permittivity was typically 2% from the measured one, and at worst 35% too low."}, "notes": ["The indices and the reflectance, at normal incidence, hold well below the gap and above the vibrations, and the polarisability is by Clausius and Mossotti's relation. A single permittivity is a mean over directions, and the single index and the reflectance follow from the mean electronic permittivity. The principal indices are listed lowest first, and the birefringence is their spread.", "Tensors have x along a and y in the plane of a and b, and a Born tensor is that of the atom at its site's listed position, with a row for each direction of the field. An element's sites are numbered in the structure's order.", "The structure's stability wasn't tested in HSE06.", "The remaining notes are on the crystal's structure and ground state.", "r²SCAN binds monovalent Cu in oxides too weakly against divalent Cu and the metal, by about 0.1 eV for each Cu atom in our test against measurement. So it makes Cu₂O unstable against CuO and Cu, though the real one is stable.", "r²SCAN puts Cu's and Ag's filled d levels too high, so such a compound's gap is typically 0.8 to 1.5 eV too narrow, and can close."], "caution": "Some of these results are doubtful; see the notes after them.", "values": {"electronic_permittivity": 4.5, "refractive_index": 2.12, "principal_refractive_indices": [2.004, 2.179, 2.179], "birefringence": 0.174, "reflectance_below_the_gap": 0.129, "electronic_polarisability_Å3_per_formula_unit": 13.6, "electronic_permittivity_tensor": [[4.75, 0, 0], [0, 4.75, 0], [0, 0, 4.02]], "born_charges_e": [{"site": "Cu", "mean": 0.7, "tensor": [[0.32, 0, 0], [0, 0.32, 0], [0, 0, 1.44]]}, {"site": "Sc", "mean": 3.8, "tensor": [[4.22, 0, 0], [0, 4.22, 0], [0, 0, 2.97]]}, {"site": "In", "mean": 3.27, "tensor": [[3.5, 0, 0], [0, 3.5, 0], [0, 0, 2.8]]}, {"site": "O1", "mean": -2.22, "tensor": [[-2.26, 0, 0], [0, -2.26, 0], [0, 0, -2.15]]}, {"site": "O2", "mean": -2.01, "tensor": [[-1.93, 0, 0], [0, -1.93, 0], [0, 0, -2.18]]}]}, "structure": {"cell": {"a": 3.26, "c": 11.46}, "sites": [["Cu", "2d", "1/3", "2/3", 0.2455], ["Sc", "1a", 0, 0, 0], ["In", "1b", 0, 0, 0.5], ["O", "2d", "1/3", "2/3", 0.0871], ["O", "2d", "1/3", "2/3", 0.4056]], "relaxed_in": "r²SCAN", "starting_structure": "a calculated one from the Open Quantum Materials Database"}, "ground_state": {"method": "r²SCAN", "program": "dft", "energy_above_hull_meV_per_atom": 19, "magnetic_order": "none"}, "notes_on_the_results": {"notes": ["Where the gap without exact exchange is narrow or closed, as it is here, HSE06's electronic permittivity can be far off."]}, "run_times": {"this_property": ["HSE06 single point (8 atoms, 72 k-points): 10 s on 16 vCPUs (Intel Xeon).", "HSE06 DFPT permittivity and Born charges with their ground state (8 atoms, 72 k-points, further k-points of its own for the field's response): 27 s on 16 vCPUs (AMD EPYC).", "Together these used 9.9 vCPU-minutes."]}}